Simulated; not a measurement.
{"formula": "LiCrGeO4", "space_group": "Imma", "property": "orbital make-up of the electronic states", "method": {"name": "r²SCAN+U (U = 1 eV on Cr), with Löwdin's projections of the states", "program": "our DFT code", "known_error": "In our tests on eleven compounds of Cr to Ni, VASP's U, which acts on other orbitals than our DFT code's, gave the d states 1 to 9 points more of the valence edge, in one made the lowest empty state another band's, and moved the d states' centre up by up to 0.4 eV and the anion's p down by up to 0.6 in the five where those were compared, while another choice of orbitals often changes a share by 10 to 60% of itself."}, "notes": ["Our DFT code projects the states on free atoms' orbitals, made orthogonal by Löwdin's method, and our own script averages over energy, so counts and shares are approximate.", "A shell's centre is the mean energy of the middle 80% of its filled states, over all its element's atoms, and its marks are the means around their 10% and 90% points. Its count includes its share of the bonds, so a formally empty shell has one too.", "What a shell has below the lowest energy that is counted, as in the 2s bands of N, O and F, is left out, so its count can be short.", "Energies are from the valence-band top, and states are counted down to −12 eV, or −17 for Ge 4s. A shell may have gaps between its marks, so its centre is a mean and needn't be a level. Weight in a distant band can pull a mark far out, and the centre too.", "The U lowers the filled states of the shell that it acts on and raises the empty ones, so these figures depend on its size.", "The shares of the highest filled and the lowest empty state are means over any states that are degenerate with them. Those within 0.3 eV can differ, since a flatter band nearby can outweigh that state.", "The rest of the states lies in shells that aren't named, such as most elements' outer s, or in no orbital, as between the atoms. Most metals' empty p shells aren't projected on, so their neighbours' counts and shares take in part of that weight.", "The remaining notes are on the crystal's structure and ground state.", "In our tests on oxides, the gap in r²SCAN with a U missed measured ones by 0.5 eV on average, and was about as often too wide as too narrow.", "r²SCAN+U can choose the wrong magnetic order, or give one to a crystal that really has none."], "structure": {"cell": {"a": 5.756, "b": 5.838, "c": 8.253}, "sites": [["Li", "4e", 0, 0.25, 0.6182], ["Cr", "4a", 0, 0, 0], ["Ge", "4c", 0.25, 0.25, 0.25], ["O", "8h", 0, 0.0295, 0.242], ["O", "8i", 0.2321, 0.25, 0.0231]], "relaxed_in": "r²SCAN+U (U = 1 eV on Cr)", "starting_structure": "a calculated one, made by putting other elements into a structure from the Materials Project or the Crystallography Open Database and relaxing it with the learned potential PET-OMat"}, "values": {"filled_shells": {"Cr 3d": {"electrons_per_atom": 4.1, "centre_eV": -2.01, "lower_mark_eV": -5.4, "upper_mark_eV": -0.3}, "Ge 4s": {"electrons_per_atom": 0.6, "centre_eV": -8.06, "lower_mark_eV": -8.9, "upper_mark_eV": -4.7}, "Ge 4p": {"electrons_per_atom": 0.9, "centre_eV": -5.35, "lower_mark_eV": -6.3, "upper_mark_eV": -3.2}, "O 2p": {"electrons_per_atom": 5.0, "centre_eV": -3.45, "lower_mark_eV": -6.3, "upper_mark_eV": -1.7}}, "shares_within_0.3_eV_of_the_valence_band_top_percent": {"Cr 3d": 62, "O 2p": 34, "the rest": 3}, "shares_within_0.3_eV_of_the_conduction_band_bottom_percent": {"Cr 3d": 51, "Ge 4s": 14, "O 2p": 12, "Ge 4p": 1, "the rest": 23}, "shares_of_the_highest_filled_state_percent": {"Cr 3d": 59, "O 2p": 38, "the rest": 2}, "shares_of_the_lowest_empty_state_percent": {"Cr 3d": 34, "Ge 4s": 21, "O 2p": 10, "the rest": 35}}, "ground_state": {"method": "r²SCAN+U", "program": "our DFT code", "energy_above_hull_meV_per_atom": 0, "magnetic_order": "antiferromagnetic"}, "run_times": {"this_property": ["Our DFT code, r²SCAN+U single point with density of states (14 atoms, 6×6×6 k-mesh, 12×12×12 k-mesh for the density of states, spin-polarised): 98 s on 16 vCPUs (Intel Xeon)."]}}